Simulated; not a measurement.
{"series": "Al(CH3)Br*, on the clean faces of conductors", "what_changes": "the face", "about": "These values are gathered from the members' own records, and the series may have further members that aren't given here. A pair of members is compared in the methods that have both. The methods disagree on it if two put it in opposite orders, each by more than any stated margin, and it's otherwise too close to tell if one is within that margin. Signs are counted likewise. A percentage is null where the mean size is within the margin. Agreement between methods doesn't show that they're right.", "quantities": [{"quantity": "the energy of Al(solid) + HBr(g) + CH4(g) → Al(CH3)Br* + H2(g), in eV", "methods_and_checks": ["Plane-wave PAW DFT. rev-vdW-DF2 made the structures and vibrations, from starts that learned potentials proposed, and r²SCAN+rVV10, optB88-vdW and RPBE are single points on those structures. optB88-vdW is close kin to rev-vdW-DF2, so their agreement shows little, and RPBE has no dispersion, so it binds large fragments too weakly. A star marks what is adsorbed. Each fragment is alone in its cell on a clean face, where a film that grows is crowded and rough. Energies are electronic, with no zero-point energy unless they say so. Against 9 binding energies of H, O and small molecules on Ru, Rh and Ir, derived from measurements, the mean absolute error was 0.33 eV (29% of the mean size) in rev-vdW-DF2, 0.49 (43%) in r²SCAN+rVV10, 0.33 (29%) in optB88-vdW and 0.29 (25%) in RPBE. In rev-vdW-DF2, all of them were too strong. RPBE's error is mostly that of NH₃ and two alkanes, which it binds too weakly or not at all. In rev-vdW-DF2, 7 differences between them of over 0.2 eV (0.61 on average) were 25% off, and 100% had the right sign. So rev-vdW-DF2 missed our pass mark (0.2 eV and 25%, with differences under 50% off and 85% right in sign). Trends between faces are barely tested. No measured case had a halogen, a precursor or a large ligand, or was on Mo or a compound. In all 26 whole reactions that were checked against tabulated enthalpies (of metal halides, carbonyls and RuO₄), all four methods put the way from the gaseous precursor to the film too far uphill, by a mean 1.6 to 1.9 eV a molecule (47% to 57% of the mean size). Their spread doesn't show this error, and how it's shared among the steps is unknown."], "members": [{"member": "Al₃Sc(111)", "rev-vdW-DF2": -1.75, "r²SCAN+rVV10": -1.81, "optB88-vdW": -1.94, "RPBE": -1.15}, {"member": "Al₃Ta(110)", "rev-vdW-DF2": -1.5, "r²SCAN+rVV10": -1.56, "optB88-vdW": -1.63, "RPBE": -0.89}, {"member": "Al₃Ti(110)", "rev-vdW-DF2": -1.72, "r²SCAN+rVV10": -1.78, "optB88-vdW": -1.86, "RPBE": -1.12}, {"member": "D0₂₃-ZrAl₃(110)", "rev-vdW-DF2": -1.69, "r²SCAN+rVV10": -1.73, "optB88-vdW": -1.83, "RPBE": -1.13}, {"member": "Mo(110)", "note": "It is 0.84 eV higher in rev-vdW-DF2 in the lowest pose found with no bond past the usual limit. In DFT 1 of its 7 starts didn't stay whole, and the lowest of those became AlBr* + CH3*, so this minimum may be a high and short-lived one, whose energy is no guide to how strongly the face binds it.", "rev-vdW-DF2": -2.7, "r²SCAN+rVV10": -2.87, "optB88-vdW": -2.82, "RPBE": -1.85}, {"member": "Mo(111)", "rev-vdW-DF2": -3.18, "r²SCAN+rVV10": -3.52, "optB88-vdW": -3.25, "RPBE": -2.34}, {"member": "Mo(321)", "note": "In DFT 1 of its 2 starts didn't stay whole, and the lowest of those became Al(CH3)* + Br*, so this minimum may be a high and short-lived one, whose energy is no guide to how strongly the face binds it.", "rev-vdW-DF2": -2.87, "r²SCAN+rVV10": -3.18, "optB88-vdW": -2.91, "RPBE": -1.88}, {"member": "W(110)", "note": "In DFT 1 of its 2 starts didn't stay whole, and the lowest of those became Al(CH3)* + Br*, so this minimum may be a high and short-lived one, whose energy is no guide to how strongly the face binds it.", "rev-vdW-DF2": -2.66, "r²SCAN+rVV10": -2.93, "optB88-vdW": -2.74, "RPBE": -1.84}, {"member": "γ-TiAl(110)", "rev-vdW-DF2": -1.78, "r²SCAN+rVV10": -1.88, "optB88-vdW": -1.93, "RPBE": -1.23}], "agreement": {"margin": 0.05, "all methods but RPBE": {"on_each_member's_sign": {"agree": 9, "disagree": 0}, "on_each_pair's_order": {"agree": 32, "disagree": 1, "too_close_to_tell": 3}}, "all methods": {"on_each_member's_sign": {"agree": 9, "disagree": 0}, "on_each_pair's_order": {"agree": 29, "disagree": 1, "too_close_to_tell": 6}}, "r²SCAN+rVV10 against rev-vdW-DF2": {"on_each_member's_sign": {"agree": 9, "disagree": 0}, "on_each_pair's_order": {"agree": 32, "disagree": 0, "too_close_to_tell": 4}, "mean_difference": -0.157, "mean_absolute_difference_as_percent_of_the_mean_size": 7.1, "mean_absolute_difference_in_changes_between_members_as_percent_of_their_mean_size": 18.9}, "optB88-vdW against rev-vdW-DF2": {"on_each_member's_sign": {"agree": 9, "disagree": 0}, "on_each_pair's_order": {"agree": 32, "disagree": 0, "too_close_to_tell": 4}, "mean_difference": -0.118, "mean_absolute_difference_as_percent_of_the_mean_size": 5.3, "mean_absolute_difference_in_changes_between_members_as_percent_of_their_mean_size": 7.5}, "RPBE against rev-vdW-DF2": {"on_each_member's_sign": {"agree": 9, "disagree": 0}, "on_each_pair's_order": {"agree": 29, "disagree": 0, "too_close_to_tell": 7}, "mean_difference": 0.713, "mean_absolute_difference_as_percent_of_the_mean_size": 32.3, "mean_absolute_difference_in_changes_between_members_as_percent_of_their_mean_size": 25.4}}}]}